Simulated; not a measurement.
{"material": "amorphous Ge₂₃Sb₁₈Te₄₈Se₁₁", "nominal_atomic_percent": {"Ge": 23.0, "Sb": 18.0, "Se": 11.0, "Te": 48.0}, "how_its_cells_were_made": "A learned potential (a NEP) cooled 6 melts of about 100 atoms (starting temperature 1200 K) at 0.7 to 2.1 K/ps, under 0.3 GPa, and another, PET-MAD, annealed them. VASP, in r²SCAN+rVV10 without spin, then relaxed each glass's atoms and volume at 0 K. The melts were cooled under a load, which was chosen to bring six trial glasses near their measured densities. So fast a quench leaves more disorder than a real glass has, and the composition may really crystallise or unmix.", "cells": 6, "density": {"method": "The volume that VASP's r²SCAN+rVV10 gave after the learned potential's quench.", "known_error": "It was about 4% under the measured density in 32 chalcogenide glasses and films.", "g_per_cm3": 5.48}, "thermal_conductivity": {"method": "Calculated by the harmonic theory of Allen and Feldman, in r²SCAN+rVV10 without spin, by our plane-wave PAW DFT code. That relaxed each cell's atoms again at its volume, to 0.003 eV/Å, and found its force constants by perturbation theory, at 300 eV and Γ. They were interpolated to 4×4×4 wavevectors, with the long-ranged forces of the Born charges. Those forces are left out in cells 1, 2, 3 and 6, where the filled and empty levels at that k-point, which may be a defect's, lie within 0.5 eV, and the levels there are smeared by 0.05 eV. A mode's diffusivity sums its couplings to the others by the heat flux, and we gave that sum's delta function a Gaussian's standard deviation of 0.29 to 0.3 meV, which is four spacings of the lower half of the modes. The modes have Bose–Einstein statistics, and the structure is frozen at every temperature. Anharmonicity, the long free paths of sound waves, any electrons' heat and a film's interfaces are left out.", "known_error": "It usually reads low, and it failed its check on changes. For about 35 chalcogenide glasses and films at room temperature, it gave a median of about 0.75 of the measured value, and 0.6 to 1.15 for eight in ten. Most bulk selenides read about 0.7, as did Ge₂Sb₂Te₅, the best-measured film, while one laboratory's films and two Te-rich glasses mostly read high. It followed the changes among bulk Ge–Ga–Se glasses, but among like tellurides it did worse than assuming none. Other temperatures are unchecked, and many such glasses soften or crystallise below 600 K.", "numerical_tests": "In tests on about ten chalcogenide cells, another k-point moved the value at 300 K by up to 4%, and the recommended 500 eV by about 1% at most. Leaving out the Born charges' forces lowered it by 2 to 6%. VASP's force constants, with our own sum, gave 7% more in one cell. Twice the atoms moved GeSe₂'s by −1 ± 3%.", "cautions": ["Some of these results are doubtful; see the notes after them."], "at_300_k_w_per_m_k": 0.145, "its_standard_error_over_the_cells": 0.004, "by_cell_at_300_k_w_per_m_k": {"1": 0.149, "2": 0.138, "3": 0.134, "4": 0.142, "5": 0.144, "6": 0.165}, "thermal_diffusivity_at_300_k_mm2_per_s": 0.119, "by_temperature_w_per_m_k": {"100 K": 0.136, "150 K": 0.141, "200 K": 0.144, "250 K": 0.145, "300 K": 0.145, "400 K": 0.146, "500 K": 0.146, "600 K": 0.146}, "notes_on_the_results": {"cautions": ["In cells 1, 2 and 6, some interpolated modes away from Γ are imaginary, and are left out.", "Cell 1: It had an imaginary mode of 3.6 cm⁻¹ at Γ, and was pushed along that and relaxed again."]}}, "minimum_thermal_conductivity": {"method": "Cahill and Pohl's formula, for comparison, with the speeds of sound from Voigt's averages of VASP's r²SCAN+rVV10 elastic constants. For those a learned potential proposed how the ions follow a strain.", "known_error": "It reads high. For about 35 chalcogenides, the value at 300 K was a median 1.3 times the measured one, and 1.1 to 2.1 for eight in ten. Such cells' Young's moduli average about 14% under the measured ones, so the speeds are probably a little low.", "longitudinal_and_transverse_speeds_km_per_s": [2.26, 1.21], "at_300_k_w_per_m_k": 0.25, "at_high_temperature_w_per_m_k": 0.25}, "thermodynamics": {"method": "Our harmonic sums over the same r²SCAN+rVV10 modes of our DFT code, at constant volume.", "known_error": "They weren't checked against measurements. They leave out anharmonicity, expansion, the glass transition and the configurational entropy.", "heat_capacity_j_per_g_k": {"100 K": 0.184, "150 K": 0.206, "200 K": 0.216, "250 K": 0.22, "300 K": 0.223, "400 K": 0.226, "500 K": 0.227, "600 K": 0.228}, "vibrational_entropy_at_300_k_j_per_k_and_mole_of_atoms": 47.1, "zero_point_energy_mev_per_atom": 19.9}, "vibrations": {"method": "Our sums over the same harmonic r²SCAN+rVV10 modes and Allen–Feldman diffusivities of our DFT code, with the cells pooled. A participation ratio is 1 where all atoms share a mode's energy equally.", "known_error": "They weren't checked against measurements. In four cells of various glasses, VASP's wavenumbers agreed within about 5 cm⁻¹ (root mean square). So small a cell describes the lowest band poorly, and overstates a localised mode's participation ratio.", "columns": ["per cent of the modes", "their mean diffusivity in mm²/s", "per cent of the conductivity at 300 K", "their mean participation ratio at Γ", "per cent of the infrared intensity at Γ, by the Born charges of cells 4 and 5"], "by_wavenumber_per_cm": {"0 to 20": [3.0, 0.479, 12.5, 0.38, 0.5], "20 to 40": [10.8, 0.275, 25.7, 0.46, 3.2], "40 to 60": [15.2, 0.192, 25.0, 0.48, 6.9], "60 to 80": [14.9, 0.134, 17.1, 0.46, 8.7], "80 to 100": [10.3, 0.083, 7.3, 0.33, 9.6], "100 to 120": [6.1, 0.054, 2.8, 0.19, 13.5], "120 to 140": [7.7, 0.046, 3.0, 0.21, 12.3], "140 to 160": [9.5, 0.046, 3.6, 0.23, 16.3], "160 to 180": [7.5, 0.03, 1.9, 0.17, 8.1], "180 to 200": [4.4, 0.014, 0.5, 0.08, 6.8], "200 to 220": [4.4, 0.009, 0.3, 0.06, 4.5], "220 to 240": [3.3, 0.008, 0.2, 0.05, 4.7], "240 to 260": [1.7, 0.004, 0.1, 0.04, 3.1], "260 to 280": [0.8, 0.0, 0.0, 0.03, 1.2], "280 to 300": [0.2, 0.001, 0.0, 0.03, 0.7], "300 to 320": [0.1, 0.0, 0.0, 0.02, 0.0]}}, "notes_on_the_results": {"remarks": ["3 of the 6 melts showed Bragg peaks at first, and ended amorphous only when cooled again, faster."]}, "run_times": ["r²SCAN+rVV10 relaxation, perturbation theory and Allen–Feldman sums in our DFT code, 4 runs (100 atoms): 2,675 to 6,242 s each on 16 vCPUs (AMD EPYC).", "r²SCAN+rVV10 relaxation, perturbation theory with a field and Allen–Feldman sums in our DFT code, 2 runs (100 atoms): 2,139 to 2,914 s each on 16 vCPUs (AMD EPYC)."]}